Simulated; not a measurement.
{"formula": "BiCd4O(BO3)3", "space_group": "Cm", "property": "band gap", "method": {"name": "HSE06, without phonons or spin–orbit coupling, but for the values that name the coupling", "program": "dft", "known_error": "In our tests on 56 compounds of Tl, Pb or Bi, HSE06 without spin–orbit coupling missed the measured gap by 0.5 eV on average, and was usually too wide."}, "notes": ["HSE06's band edges were sought on its k-mesh, at points where the ground state's bands lie at or near their edges, and where its own levels pointed to a narrower gap. So a place that symmetry doesn't fix is usually taken from those bands, and is only rough.", "The change that spin–orbit coupling makes to the gap is from HSE06 made self-consistent with it.", "In our tests on 16 gaps under 4 eV, HSE06 with the coupling was 0.2 eV narrower than measured on average, and it can be 1 eV narrower in an ionic crystal.", "Coordinates of k are in the reciprocal axes of the conventional cell."], "structure": {"cell": {"a": 8.003, "b": 15.795, "c": 3.533, "beta": 99.86}, "sites": [["Bi", "2a", 0.0052, 0, -0.0053], ["Cd", "4b", 0.1482, 0.3854, 0.3417], ["Cd", "4b", 0.272, 0.1814, 0.6478], ["B", "2a", 0.3859, 0, 0.719], ["B", "4b", 0.4583, 0.3012, 0.0948], ["O", "2a", 0.213, 0, 0.5936], ["O", "2a", 0.8183, 0, 0.4242], ["O", "4b", 0.098, 0.1464, 0.0827], ["O", "4b", 0.3008, 0.3229, 0.898], ["O", "4b", 0.4785, 0.2298, 0.3165], ["O", "4b", 0.4696, 0.0763, 0.7789]], "relaxed_in": "r²SCAN", "starting_structure": "a measured one from the Crystallography Open Database"}, "values": {"band_gap_eV": 3.55, "gap_type": "indirect", "valence_top_at": "near k = (0.74, 0, −0.36)", "conduction_bottom_at": "Γ", "least_direct_gap_eV": 4.2, "least_direct_gap_at": "zone-boundary point k = (0.5, 0.5, 0)", "band_gap_with_spin_orbit_eV": 3.35, "least_direct_gap_with_spin_orbit_eV": 3.88}, "ground_state": {"method": "r²SCAN", "program": "dft", "energy_above_hull_meV_per_atom": 3, "band_gap_eV": 2.72, "band_gap_with_spin_orbit_eV": 2.62, "magnetic_order": "none"}, "run_times": {"this_property": ["HSE06 single point with band energies, 2 runs (18 atoms): 31 s (20 k-points, bands at 1 k-point) and 51 s (48 k-points, bands at 4 k-points) on 16 vCPUs (AMD EPYC).", "HSE06+SOC single point with band energies (18 atoms, 20 k-points, bands at 1 k-point): 3.2 min on 16 vCPUs (AMD EPYC).", "Together these used 73 vCPU-minutes."]}}